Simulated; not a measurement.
{"formula": "MgGeO3", "space_group": "P2_1/m", "property": "Seebeck coefficient against doping and temperature", "of": {"carriers": "electrons"}, "method": {"name": "Boltzmann equation at a constant relaxation time, on HSE06's bands with spin–orbit coupling, as our own script fitted them to its levels and r²SCAN's", "program": "The DFT code and BoltzTraP2 26.3.1", "known_error": "In our only tests with gaps over 1 eV in r²SCAN, on three oxides and TiCoSb, whose gaps reach 2.2 eV, it fell short of all 14 measured coefficients, typically by a third."}, "notes": ["BoltzTraP2 interpolated the bands from 314 k-points that symmetry leaves distinct, and misses further points near the edges by about 1 meV.", "Each mass is that of one parabolic band with as many electrons and the same conductivity or Seebeck coefficient.", "The values without an axis are for grains of all orientations side by side. In so low a symmetry the axes are the conductivity's principal ones, which are found anew at each doping and temperature.", "While one sign of carrier conducts, the coefficient depends on how the relaxation time changes with energy, and not on its length. The second set of values has scattering in proportion to the density of states, which in doped crystals missed measurements by more, nearly always falling short, and sometimes had the wrong sign.", "The highest power factor is sought among the dopings of 10¹⁷ to 10²¹ per cm³ that give the coefficient the carriers' own sign, and leave the Fermi level within 0.5 eV of the gap.", "Doping only moves the Fermi level in the static crystal's bands, which is crude at 10²¹ per cm³. Phonon drag and polarons are left out, and whether the crystal can be so doped or so heated isn't calculated.", "The remaining notes are on the crystal's structure and ground state.", "The gap in r²SCAN+rVV10 is typically 20 to 30% too narrow, by our tests."], "caution": "Some of these results are doubtful; see the notes after them.", "structure": {"cell": {"a": 5.544, "b": 2.977, "c": 7.28, "beta": 99.1}, "sites": [["Mg", "2e", 0.1882, 0.25, 0.1385], ["Ge", "2e", 0.2827, 0.25, 0.6997], ["O", "2e", 0.0713, 0.25, 0.8556], ["O", "2e", 0.5788, 0.25, 0.8145], ["O", "2e", 0.7678, 0.25, 0.4361]], "relaxed_in": "r²SCAN+rVV10", "starting_structure": "a calculated one from the Alexandria database"}, "values": {"net_doping_per_cm3": [1e+18, 1e+19, 1e+20, 1e+21], "seebeck_coefficient_microvolt_per_K": {"300 K": [-373, -186, -55, null], "600 K": [-464, -269, -104, null], "900 K": [-518, -322, -143, null]}, "seebeck_coefficient_with_scattering_by_density_of_states_microvolt_per_K": {"300 K": [-324, -144, -34, null], "600 K": [-414, -222, -69, null], "900 K": [-466, -271, -100, null]}, "seebeck_coefficient_by_axis_microvolt_per_K": {"best conducting": {"300 K": [-374, -186, -56, null], "600 K": [-465, -271, -106, null], "900 K": [-520, -324, -146, null]}, "second": {"300 K": [-373, -185, -55, null], "600 K": [-463, -268, -103, null], "900 K": [-516, -320, -141, null]}, "third": {"300 K": [-373, -185, -55, null], "600 K": [-463, -268, -103, null], "900 K": [-516, -320, -141, null]}}, "conductivity_over_relaxation_time_1e18_per_ohm_m_s": {"300 K": [0.071, 0.71, 6.7, null], "600 K": [0.069, 0.69, 6.6, null], "900 K": [0.067, 0.67, 6.4, null]}, "conductivity_over_relaxation_time_by_axis_1e18_per_ohm_m_s": {"best conducting": {"300 K": [0.087, 0.87, 8.3, null], "600 K": [0.085, 0.85, 8.2, null], "900 K": [0.083, 0.83, 8.1, null]}, "second": {"300 K": [0.064, 0.63, 5.9, null], "600 K": [0.062, 0.61, 5.8, null], "900 K": [0.059, 0.59, 5.6, null]}, "third": {"300 K": [0.062, 0.62, 5.8, null], "600 K": [0.06, 0.6, 5.7, null], "900 K": [0.058, 0.58, 5.5, null]}}, "fermi_level_above_the_conduction_band_bottom_eV": {"300 K": [-0.05, 0.03, 0.19, null], "600 K": [-0.15, -0.02, 0.18, null], "900 K": [-0.27, -0.09, 0.16, null]}, "conductivity_mass_in_electron_masses": {"300 K": [0.4, 0.4, 0.42, null], "600 K": [0.41, 0.41, 0.43, null], "900 K": [0.42, 0.42, 0.44, null]}, "seebeck_mass_in_electron_masses": {"300 K": [0.39, 0.39, 0.4, null], "600 K": [0.4, 0.4, 0.41, null], "900 K": [0.4, 0.4, 0.41, null]}, "highest_power_factor_over_relaxation_time_1e10_W_per_m_K2_s": {"300 K": 2.6, "600 K": 7.3, "900 K": 13}, "doping_at_that_power_factor_per_cm3": {"300 K": 2e+19, "600 K": 6e+19, "900 K": 1e+20}, "seebeck_coefficient_at_that_power_factor_microvolt_per_K": {"300 K": -129, "600 K": -132, "900 K": -136}, "gap_of_these_bands_eV": 5.09}, "ground_state": {"method": "r²SCAN+rVV10", "program": "dft", "energy_above_hull_meV_per_atom": 68, "magnetic_order": "none"}, "notes_on_the_results": {"notes": ["The bands are r²SCAN's, corrected by a fit to HSE06's own levels at 60 k-points. Near the edges the fit misses a point that is left out of it by about 3 meV, on average.", "The bands have a gap of 5.09 eV, against a gap of 3.91 eV in r²SCAN with spin–orbit coupling.", "Within 0.3 eV of their bottom, the conduction bands have minima at Γ (one valley).", "A null Seebeck coefficient at one doping is where the Fermi level would lie over 0.5 eV beyond the gap, which wasn't calculated.", "The remaining notes are on the crystal's structure and ground state.", "Another structure of this formula, a measured one (COD 9003753) in space group R-3, lies 68 meV per atom below the crystal."]}, "run_times": {"this_property": ["r²SCAN single point, 2 runs (10 atoms): 8 s (84 k-points) and 14 s (320 k-points) on 4 vCPUs (AMD EPYC).", "r²SCAN single point with band energies, 2 runs (10 atoms, 84 k-points): 8 s (bands at 13 k-points) and 16 s (bands at 153 k-points) on 4 vCPUs (AMD EPYC).", "r²SCAN+SOC single point with band energies, 6 runs (10 atoms, 84 k-points): from 6 s (bands at 12 k-points) to 20 s (bands at 91 k-points) on 16 vCPUs, summing to 57 s.", "Gaussian-process model of a hybrid's correction to the bands, 3 runs: 2 s each on 4 vCPUs, summing to 6 s.", "HSE06+SOC single point with band energies, 2 runs (10 atoms, 30 k-points, light settings): 33 s (bands at 28 k-points) and 33 s (bands at 20 k-points) on 16 vCPUs (AMD EPYC).", "BoltzTraP2, band interpolation and Boltzmann transport (10 atoms, 10 bands, 314 irreducible k-points): 8 s on 4 vCPUs (AMD EPYC).", "BoltzTraP2, band interpolation and search for valleys (10 atoms, 10 bands, 314 irreducible k-points): 5 s on 4 vCPUs (AMD EPYC).", "Together these used 37 vCPU-minutes."]}}